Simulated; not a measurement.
{"formula": "CuScSe2", "space_group": "P2/m", "property": "refractive index and optical absorption", "method": {"name": "r²SCAN by independent particles, moved to HSE06's gap, without excitons, local fields, phonons or spin–orbit coupling", "program": "dft", "known_error": "In our tests on 54 crystals with direct gaps over 1.2 eV, it missed the refractive index measured below the gap by 3% on average, while Abbe numbers were about a quarter too high, and absorption near the edge was often only half the measured."}, "notes": ["The onsets share the error of HSE06's gap. In our tests on 80 compounds of Cu or Ag, HSE06 missed the measured gap by 0.35 eV on average, and was usually too narrow.", "The remaining notes are on the crystal's structure and ground state.", "r²SCAN puts Cu's and Ag's filled d levels too high, so such a compound's gap is typically 0.6 to 1.1 eV too narrow, and can close."], "caution": "Some of these results are doubtful; see the notes after them.", "values": {"refractive_index_at_long_wavelengths": 3.09, "electronic_permittivity": 9.52, "refractive_index_at_589_nm": 4.07, "refractive_index_at_589_nm_by_polarisation": {"along b": 3.93, "at 34° from c": 4.06, "at 33° from a": 4.22}, "birefringence_at_long_wavelengths": 0.052, "birefringence_at_589_nm": 0.287, "abbe_number": null, "onset_of_direct_absorption_at_1_per_μm_eV": 1.85, "onset_above_band_gap_eV": 0.62, "onset_of_direct_absorption_at_10_per_μm_eV": 2.2, "direct_absorption_at_589_nm_per_μm": 4.9, "efficiency_of_an_ideal_solar_cell_0.5_μm_thick_by_direct_absorption_percent": 15.7}, "structure": {"cell": {"a": 6.34, "b": 3.901, "c": 6.736, "beta": 90.83}, "sites": [["Cu", "2m", 0.3775, 0, 0.3372], ["Sc", "1a", 0, 0, 0], ["Sc", "1f", 0, 0.5, 0.5], ["Se", "2m", 0.2399, 0, 0.6738], ["Se", "2n", 0.2449, 0.5, 0.1649]], "relaxed_in": "r²SCAN", "starting_structure": "a calculated one from the Alexandria database"}, "ground_state": {"method": "r²SCAN", "program": "dft", "energy_above_hull_meV_per_atom": 8, "magnetic_order": "none"}, "notes_on_the_results": {"notes": ["Every transition is moved up by 0.62 eV, which makes the least direct gap 1.71 eV, as in HSE06. The band gap in HSE06 is 1.23 eV, and without phonons nothing is absorbed between the two.", "The transition across r²SCAN's least direct gap, at Γ, is weak: its Kane energy 2|p|²/m is 0.06 eV, as a mean over polarisations. The first transition at that point whose mean Kane energy is 1 eV or more lies 0.38 eV higher.", "Some polarisation reaches 1 per μm at 1.81 eV, and at 2.03 eV all of them do, a spread of 0.22 eV. The first polarisation lies along b and the last at 35° from c, 90° apart.", "Up to 9 eV, the mean ε₂, smoothed by 0.1 eV, has peaks of 12 at 2.6 eV, 11 at 3.9 eV and 7.5 at 7.1 eV.", "Light of 589 nm lies above the direct gap, so the index there is the real part of a complex one, which we haven't tested and which can change fast with the wavelength. The mean index rises by 0.0977 from 656 to 486 nm, for an Abbe number of 31.6, which doesn't count, since the crystal absorbs at or near those wavelengths.", "Sunlight (AM1.5G) offers 38.4 mA/cm² above the band gap of 1.23 eV, of which a film 500 nm thick on a mirror, with no reflection at its front, absorbs 18.6 by direct transitions. With only the radiative loss of a perfect absorber with that gap, a film's efficiency would be 15.7%. With so indirect a gap a real film also absorbs with a phonon's help, as silicon does, and could be far more efficient.", "Spin–orbit coupling, which is left out, narrows the band gap by 0.06 eV, and may move the onsets by as much.", "The remaining notes are on the crystal's structure and ground state.", "The crystal lies 8 meV per atom above another structure of this formula, one from the Materials Project in space group C2/m."]}, "run_times": {"this_property": ["HSE06 single point with band energies (8 atoms, 105 k-points, bands at 3 k-points): 61 s on 16 vCPUs (Intel Xeon).", "r²SCAN single point with independent-particle optics (8 atoms, 192 k-points, 96-point k-mesh for the optics, 105 bands, k·p interpolation between the k-points): 51 s on 4 vCPUs (AMD EPYC).", "r²SCAN single point with independent-particle optics (8 atoms, 192 k-points, 1 k-point for the optics, 22 empty bands): 28 s on 4 vCPUs (AMD EPYC).", "Together these used 22 vCPU-minutes."]}}